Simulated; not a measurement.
{"formula": "K6SrI8", "space_group": "Fm-3m", "property": "effective masses", "method": {"name": "r²SCAN+rVV10 without spin–orbit coupling or phonons, as the bare bands' conductivity masses, averaged over each edge's carriers at 300 K", "program": "The DFT code and BoltzTraP2 26.3.1", "known_error": "We have no test on bands as narrow as its holes', whose masses depend strongly on the functional, and whose real carriers often hop as small polarons, while in our tests the electrons' masses of 12 semiconductors were 8% off HSE06's."}, "notes": ["The distance to the next band is the least at one k-point, among the states within 0.1 eV of the edge.", "Spin–orbit coupling on its heavy atoms can change the masses markedly.", "Spin–orbit coupling splits a degenerate valence top, and in our tests on nine cubic crystals made the holes' density-of-states mass 1.8 times lighter.", "The remaining notes are on the crystal's structure and ground state.", "The gap of a halide in r²SCAN+rVV10 is typically 25 to 35% too narrow, by our tests.", "With spin–orbit coupling a gap in r²SCAN+rVV10 is usually too narrow, so it needn't be nearer the real one than the gap without."], "structure": {"cell": {"a": 13.969}, "sites": [["K", "24d", 0, 0.25, 0.25], ["Sr", "4a", 0, 0, 0], ["I", "8c", 0.25, 0.25, 0.25], ["I", "24e", 0.2358, 0, 0]], "relaxed_in": "r²SCAN+rVV10", "starting_structure": "a calculated one from the Alexandria database"}, "values": {"electron_mass_mₑ": 0.35, "electron_density_of_states_mass_mₑ": 0.34, "effective_density_of_conduction_states_at_300_K_per_cm3": 5e+18, "conduction_bottom_at": "Γ", "distance_to_the_next_conduction_band_eV": 0.35, "hole_mass_mₑ": 3.0, "hole_density_of_states_mass_mₑ": 5.4, "effective_density_of_valence_states_at_300_K_per_cm3": 3.2e+20, "valence_top_at": "Γ", "distance_to_the_next_valence_band_eV": 0.0}, "ground_state": {"method": "r²SCAN+rVV10", "program": "dft", "energy_above_hull_meV_per_atom": 9, "magnetic_order": "none"}, "notes_on_the_results": {"notes": ["Three bands meet at the valence top, to within 5 meV."]}, "run_times": {"this_property": ["r²SCAN+rVV10 single point with band energies, 2 runs (15 atoms, 16 k-points): 17 s (bands at 2 k-points) and 20 s (bands at 10 k-points) on 4 vCPUs (Intel Xeon).", "r²SCAN+rVV10 single point with band energies, 4 runs (15 atoms, 16 k-points): from 15 s (bands at 39 k-points) to 94 s (bands at 320 k-points) on 16 vCPUs, summing to 2.8 min.", "BoltzTraP2, band interpolation and Boltzmann transport (15 atoms, 19 bands, 88 irreducible k-points): 8 s on 4 vCPUs (AMD EPYC).", "Together these used 48 vCPU-minutes."]}}